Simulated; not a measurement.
{"film": "amorphous In–Ga oxide (In:Ga = 1:2)", "defect": "none", "method": "Plane-wave PAW DFT in VASP 6.6.1, with the potentials In_d, Ga_d_GW, Zn, O and H, at 450 eV, in a periodic amorphous cell of about 72 metal atoms, made self-consistent at the one k-point (¼, ¼, ¼). Each run begins with a rough one in PBEsol, which in a charged cell gives a BRMIX warning, as it starts from neutral atoms. Every run is a single point at a structure that r²SCAN relaxed in our DFT code, in a cell that a learned potential had quenched. The O K edge is the absorption of X-rays by one O's 1s electron, in the dipole approximation, as the mean of three polarisations. The cell is made self-consistent, without spin, with a whole 1s electron or half of one taken from that O and from the cell, in the meta-GGA r²SCAN or LAK. With that density held, the empty levels are found at four special k-points. A line's energy is its level, plus the cost in total energy of the whole hole in the same functional, plus one constant for each method, which puts crystalline ZnO's highest peak at 537.6 eV, the median of seven published spectra, which span 1.1 eV. Lines are Gaussians, 1 eV wide at half height, and there are no vibrations or excitations of a second electron. Everything is for 528 to 548 eV. The edge is where the cross-section first reaches 0.25 Mb, the mean energy is weighted by it, and a peak is a maximum that stands out by 3% of the highest. An initial-state shift is the depth of r²SCAN's 1s level with no hole, less the mean in the perfect cell. The O were drawn at random. In, Ga and Zn count as bonded to O within 2.65, 2.35 and 2.5 Å, and to H within 2.45, 2.2 and 2.25, and H to O within 1.3.", "film's_making": "The film is modelled by 8 cubic, periodic and stoichiometric cells of 180 atoms, with no surface and no hydrogen of their own. A learned potential cooled each from a melt, at 10 K/ps from 1,900 to 700 K, at no pressure. r²SCAN relaxed the cells to zero pressure, though a cube keeps a shear stress of about 1 GPa, and aged them: it put a vacancy (neutral, and +2) or a proton at each O, or a hydride beside each metal atom, relaxed, undid that and relaxed again, and kept any form that was over 0.04 eV lower with no O–O or metal–metal bond. A wider search can still find lower ones. A sputtered or ALD film isn't made so, and its structure may differ.", "known_errors": "At three sites in r²SCAN with a whole hole, a 3×3×3 mesh in place of the four k-points changed the cross-section by 1% on average, and moved the edge and peaks by at most 0.1 eV, though a faint peak can come or go. No larger cell was tried, and no second code has repeated a spectrum.", "lab_check": "Six measured peaks of crystalline β-Ga₂O₃, In₂O₃ and Mg(OH)₂ were compared with our nearest ones. On the scale that we had fixed beforehand, from the highest peaks of ZnO and MgO, r²SCAN's with a whole hole were 1.0 eV off on average, or 30% of the peaks' spacing, which misses our bar of 15%. That matched different peaks of MgO, so after seeing the spectra we set the scale here on ZnO alone. On it the miss is 0.5 eV (15%) with a whole hole in either functional, which is no fresh test. Half a hole does as well on the oxides, but gives no separate first peak in the hydroxide. The heights weren't checked, and we found no measured spectrum of a film like these or of a defect.", "series": "O K edges: perfect cells of amorphous In–Ga oxide (In:Ga = 1:2)", "cell": {"name": "cell 5", "atoms": "In24 Ga48 O108", "side_Å": 13.04, "film's_density_g/cm³": 5.82}, "atoms": [{"O": "atom 101", "neighbours_(and_how_many_O_each_metal_has)": "Ga at 1.90 Å (5 O), Ga at 1.91 Å (5 O), In at 2.15 Å (5 O)", "initial-state_shift_in_r²SCAN_eV": -0.68, "cross-section_in_Mb_at_every_0.5_eV_from_528_eV": {"r²SCAN, whole hole": "0.00 0.00 0.00 0.00 0.00 0.01 0.05 0.12 0.29 0.55 0.78 0.94 1.05 0.95 0.73 0.57 0.50 0.52 0.60 0.62 0.55 0.48 0.48 0.53 0.64 0.86 0.94 0.80 0.66 0.57 0.54 0.51 0.51 0.53 0.50 0.47 0.44 0.40 0.37 0.33 0.30"}, "peaks_in_eV_(and_Mb)": {"r²SCAN, whole hole": "534.0 (1.05), 537.3 (0.63), 540.9 (0.95)", "r²SCAN, half a hole": "534.4 (1.06), 537.0 (0.73), 541.0 (1.03)", "LAK, whole hole": "534.1 (1.02), 537.2 (0.58), 541.0 (0.86)"}, "edge_eV": {"r²SCAN, whole hole": 531.91, "r²SCAN, half a hole": 531.83, "LAK, whole hole": 531.88}, "mean_energy_eV": {"r²SCAN, whole hole": 539.12, "r²SCAN, half a hole": 539.44, "LAK, whole hole": 539.12}}, {"O": "atom 158", "neighbours_(and_how_many_O_each_metal_has)": "Ga at 1.85 Å (4 O), In at 2.10 Å (5 O), In at 2.16 Å (5 O)", "initial-state_shift_in_r²SCAN_eV": 0.28, "cross-section_in_Mb_at_every_0.5_eV_from_528_eV": {"r²SCAN, whole hole": "0.00 0.00 0.00 0.00 0.00 0.00 0.01 0.06 0.25 0.57 0.95 1.25 1.12 0.80 0.65 0.79 0.89 0.77 0.66 0.60 0.58 0.58 0.62 0.61 0.56 0.52 0.50 0.47 0.40 0.35 0.33 0.33 0.34 0.33 0.31 0.33 0.39 0.38 0.34 0.34 0.36"}, "peaks_in_eV_(and_Mb)": {"r²SCAN, whole hole": "533.6 (1.26), 535.9 (0.89), 539.2 (0.62), 546.2 (0.39)", "r²SCAN, half a hole": "533.8 (1.15), 536.1 (1.09), 539.0 (0.82), 545.8 (0.44)", "LAK, whole hole": "533.6 (1.25), 535.9 (0.87), 546.2 (0.39)"}, "edge_eV": {"r²SCAN, whole hole": 532.01, "r²SCAN, half a hole": 531.96, "LAK, whole hole": 531.97}, "mean_energy_eV": {"r²SCAN, whole hole": 538.38, "r²SCAN, half a hole": 538.66, "LAK, whole hole": 538.36}}, {"O": "atom 125", "neighbours_(and_how_many_O_each_metal_has)": "Ga at 1.87 Å (5 O), Ga at 2.06 Å (5 O), In at 2.24 Å (5 O), In at 2.51 Å (6 O)", "initial-state_shift_in_r²SCAN_eV": -0.19, "cross-section_in_Mb_at_every_0.5_eV_from_528_eV": {"r²SCAN, whole hole": "0.00 0.00 0.00 0.00 0.00 0.00 0.02 0.07 0.17 0.37 0.69 0.88 0.91 0.87 0.88 1.14 1.23 0.98 0.88 0.94 0.87 0.72 0.59 0.51 0.46 0.44 0.45 0.46 0.40 0.32 0.29 0.28 0.27 0.25 0.25 0.26 0.28 0.32 0.35 0.37 0.39"}, "peaks_in_eV_(and_Mb)": {"r²SCAN, whole hole": "533.9 (0.91), 535.8 (1.25), 537.5 (0.94)", "r²SCAN, half a hole": "536.1 (1.36)", "LAK, whole hole": "535.7 (1.23), 537.5 (0.91)"}, "edge_eV": {"r²SCAN, whole hole": 532.26, "r²SCAN, half a hole": 532.19, "LAK, whole hole": 532.25}, "mean_energy_eV": {"r²SCAN, whole hole": 538.27, "r²SCAN, half a hole": 538.62, "LAK, whole hole": 538.28}}, {"O": "atom 151", "neighbours_(and_how_many_O_each_metal_has)": "Ga at 1.83 Å (4 O), In at 2.12 Å (5 O), In at 2.26 Å (6 O)", "initial-state_shift_in_r²SCAN_eV": 0.31, "cross-section_in_Mb_at_every_0.5_eV_from_528_eV": {"r²SCAN, whole hole": "0.00 0.00 0.00 0.00 0.00 0.00 0.02 0.08 0.23 0.51 0.88 1.18 1.22 1.10 0.91 0.86 0.81 0.75 0.77 0.75 0.62 0.51 0.47 0.44 0.43 0.45 0.40 0.33 0.30 0.30 0.31 0.31 0.32 0.32 0.32 0.32 0.30 0.27 0.27 0.31 0.37"}, "peaks_in_eV_(and_Mb)": {"r²SCAN, whole hole": "533.8 (1.23)", "r²SCAN, half a hole": "534.5 (1.25), 537.0 (1.06)", "LAK, whole hole": "533.8 (1.24)"}, "edge_eV": {"r²SCAN, whole hole": 532.04, "r²SCAN, half a hole": 532.07, "LAK, whole hole": 532.02}, "mean_energy_eV": {"r²SCAN, whole hole": 538.01, "r²SCAN, half a hole": 538.28, "LAK, whole hole": 537.96}}, {"O": "atom 169", "neighbours_(and_how_many_O_each_metal_has)": "Ga at 1.89 Å (5 O), Ga at 1.91 Å (5 O), In at 2.11 Å (5 O)", "initial-state_shift_in_r²SCAN_eV": -0.18, "cross-section_in_Mb_at_every_0.5_eV_from_528_eV": {"r²SCAN, whole hole": "0.00 0.00 0.00 0.00 0.00 0.01 0.06 0.14 0.25 0.37 0.58 0.79 0.92 0.96 0.86 0.70 0.63 0.65 0.75 0.79 0.79 0.85 0.84 0.77 0.72 0.67 0.56 0.43 0.37 0.36 0.35 0.36 0.36 0.35 0.35 0.35 0.34 0.38 0.42 0.44 0.44"}, "peaks_in_eV_(and_Mb)": {"r²SCAN, whole hole": "534.4 (0.96), 538.7 (0.86)", "r²SCAN, half a hole": "534.8 (1.02), 538.9 (1.02)", "LAK, whole hole": "534.4 (0.93), 538.6 (0.80)"}, "edge_eV": {"r²SCAN, whole hole": 532.01, "r²SCAN, half a hole": 531.9, "LAK, whole hole": 532.01}, "mean_energy_eV": {"r²SCAN, whole hole": 538.81, "r²SCAN, half a hole": 539.15, "LAK, whole hole": 538.78}}, {"O": "atom 147", "neighbours_(and_how_many_O_each_metal_has)": "In at 2.11 Å (5 O), Ga at 2.14 Å (5 O), In at 2.18 Å (6 O), In at 2.19 Å (5 O)", "initial-state_shift_in_r²SCAN_eV": 0.22, "cross-section_in_Mb_at_every_0.5_eV_from_528_eV": {"r²SCAN, whole hole": "0.00 0.00 0.00 0.00 0.00 0.00 0.02 0.10 0.31 0.74 1.20 1.17 0.80 0.59 0.53 0.54 0.61 0.72 0.82 0.78 0.72 0.77 0.86 0.85 0.72 0.63 0.57 0.45 0.35 0.29 0.26 0.24 0.26 0.29 0.32 0.36 0.36 0.32 0.28 0.29 0.29"}, "peaks_in_eV_(and_Mb)": {"r²SCAN, whole hole": "533.2 (1.27), 537.1 (0.83), 539.2 (0.87), 545.7 (0.37)", "r²SCAN, half a hole": "533.2 (1.24), 536.9 (0.87), 539.3 (1.14), 545.5 (0.42)", "LAK, whole hole": "533.1 (1.21), 537.0 (0.77), 539.2 (0.81), 545.7 (0.36)"}, "edge_eV": {"r²SCAN, whole hole": 531.89, "r²SCAN, half a hole": 531.84, "LAK, whole hole": 531.82}, "mean_energy_eV": {"r²SCAN, whole hole": 538.29, "r²SCAN, half a hole": 538.52, "LAK, whole hole": 538.28}}, {"O": "atom 143", "neighbours_(and_how_many_O_each_metal_has)": "Ga at 1.87 Å (4 O), Ga at 1.88 Å (4 O), Ga at 1.91 Å (4 O)", "initial-state_shift_in_r²SCAN_eV": 0.37, "cross-section_in_Mb_at_every_0.5_eV_from_528_eV": {"r²SCAN, whole hole": "0.00 0.00 0.00 0.00 0.00 0.00 0.00 0.01 0.04 0.10 0.21 0.43 0.92 1.43 1.31 0.94 0.75 0.72 0.90 1.12 1.12 0.97 0.90 0.81 0.62 0.50 0.46 0.47 0.42 0.36 0.33 0.33 0.32 0.29 0.27 0.25 0.25 0.27 0.29 0.33 0.35"}, "peaks_in_eV_(and_Mb)": {"r²SCAN, whole hole": "534.6 (1.47), 537.7 (1.15)", "r²SCAN, half a hole": "535.4 (1.13), 537.8 (1.25), 539.0 (1.21)", "LAK, whole hole": "534.6 (1.42), 537.6 (1.08)"}, "edge_eV": {"r²SCAN, whole hole": 533.14, "r²SCAN, half a hole": 533.32, "LAK, whole hole": 533.12}, "mean_energy_eV": {"r²SCAN, whole hole": 538.62, "r²SCAN, half a hole": 539.14, "LAK, whole hole": 538.61}}, {"O": "atom 73", "neighbours_(and_how_many_O_each_metal_has)": "Ga at 1.83 Å (4 O), In at 2.06 Å (5 O), In at 2.15 Å (5 O)", "initial-state_shift_in_r²SCAN_eV": 0.24, "cross-section_in_Mb_at_every_0.5_eV_from_528_eV": {"r²SCAN, whole hole": "0.00 0.00 0.00 0.00 0.00 0.00 0.02 0.07 0.23 0.59 1.03 1.21 1.00 0.72 0.58 0.58 0.74 0.87 0.83 0.73 0.66 0.58 0.55 0.57 0.60 0.54 0.43 0.36 0.34 0.33 0.33 0.34 0.38 0.42 0.40 0.39 0.41 0.40 0.40 0.43 0.44"}, "peaks_in_eV_(and_Mb)": {"r²SCAN, whole hole": "533.4 (1.21), 536.6 (0.88), 539.9 (0.60), 544.5 (0.42)", "r²SCAN, half a hole": "533.6 (1.08), 536.5 (1.05), 539.9 (0.80), 544.2 (0.47), 547.4 (0.50)", "LAK, whole hole": "533.4 (1.20), 536.6 (0.84), 544.6 (0.42)"}, "edge_eV": {"r²SCAN, whole hole": 532.03, "r²SCAN, half a hole": 531.92, "LAK, whole hole": 531.99}, "mean_energy_eV": {"r²SCAN, whole hole": 538.6, "r²SCAN, half a hole": 538.83, "LAK, whole hole": 538.57}}], "mean_spectrum_of_those_atoms": {"cross-section_in_Mb_at_every_0.5_eV_from_528_eV": {"r²SCAN, whole hole": "0.00 0.00 0.00 0.00 0.00 0.01 0.02 0.08 0.22 0.47 0.79 0.98 0.99 0.93 0.81 0.76 0.77 0.75 0.78 0.79 0.74 0.68 0.66 0.64 0.59 0.58 0.54 0.47 0.40 0.36 0.34 0.34 0.34 0.35 0.34 0.34 0.35 0.34 0.34 0.36 0.37", "r²SCAN, half a hole": "0.00 0.00 0.00 0.00 0.00 0.01 0.05 0.12 0.24 0.44 0.67 0.83 0.92 0.94 0.89 0.89 0.92 0.93 0.92 0.90 0.85 0.84 0.85 0.83 0.79 0.75 0.71 0.63 0.53 0.47 0.44 0.43 0.43 0.42 0.40 0.41 0.40 0.38 0.39 0.41 0.41", "LAK, whole hole": "0.00 0.00 0.00 0.00 0.00 0.01 0.03 0.09 0.24 0.49 0.79 0.96 0.97 0.91 0.81 0.77 0.76 0.73 0.74 0.75 0.70 0.64 0.63 0.60 0.56 0.54 0.51 0.46 0.41 0.37 0.35 0.34 0.34 0.35 0.34 0.34 0.34 0.33 0.33 0.35 0.36"}, "peaks_in_eV_(and_Mb)": {"r²SCAN, whole hole": "533.7 (1.00), 537.3 (0.79)", "r²SCAN, half a hole": "534.3 (0.94), 536.6 (0.93)", "LAK, whole hole": "533.7 (0.98)"}, "edge_eV": {"r²SCAN, whole hole": 532.07, "r²SCAN, half a hole": 532.03, "LAK, whole hole": 532.03}, "mean_energy_eV": {"r²SCAN, whole hole": 538.52, "r²SCAN, half a hole": 538.84, "LAK, whole hole": 538.5}}, "run_times": ["r²SCAN ground state, with core levels and field gradients, in VASP (180 atoms): 662 s on 16 vCPUs (Intel Xeon).", "r²SCAN single point with a core hole, and its absorption at that density, in VASP, 8 runs (180 atoms): 1,695 to 3,338 s each on 16 vCPUs (AMD EPYC, Intel Xeon).", "r²SCAN single point with half a core hole, and its absorption at that density, in VASP, 8 runs (180 atoms): 1,606 to 3,245 s each on 16 vCPUs (AMD EPYC, Intel Xeon).", "LAK single point with a core hole, and its absorption at that density, in VASP, 8 runs (180 atoms): 1,968 to 5,432 s each on 16 vCPUs (AMD EPYC, Intel Xeon).", "LAK ground state, with core levels and field gradients, in VASP (180 atoms): 1,024 s on 16 vCPUs (AMD EPYC)."]}